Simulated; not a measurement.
{"material": "amorphous SiO₂/largely crystalline HfO₂ with an oxide layer of 50% La and 50% Sr", "family": "dipole layers between amorphous silica and largely crystalline hafnia", "design": {"dopant": "La", "codopant": "Sr", "share": 50}, "added_cations_1e14_per_cm2": {"La": 3.63, "Sr": 3.63}, "method": "Learned potentials made this structure. NEP89 quenched the two films, and PET-MAD relaxed them, and then, with every mass set to 25 u, melted the middle of the stack at 5000 K, held it at 3200 K for 4.5 ps, cooled it to 1400 K in 9 ps and then to 100 K, and relaxed it. r²SCAN at 500 eV (PAW, Γ point, dipole correction) then relaxed it for up to 12 steps, towards 0.12 eV/Å. Atoms tagged 0 stayed where the potentials put them, and those tagged 2 moved as one body. The undoped stacks' and crystalline oxides' values were calculated beforehand in the DFT code, with the same PAW files. A threshold shift is the vacuum step of a blank, which is the same stack with a layer of HfO₂, less this stack's.", "check_against_measurements": "This method missed its check: for six elements, differences between mean shifts were 0.32 V off, where 0.25 was allowed and predicting no change gives 0.44. That supports a large change's direction, and not its size. The other quantities are unchecked. Measured with Sr alone, in other stacks: the most negative of five caps of unknown dose (Kirsch et al., Applied Physics Letters, 2008), whose shifts were 0.25 to 0.6 V in size (Sivasubramani et al., VLSI Symposium 2007).", "limits": "There is no silicon channel, gate metal or fixed charge, and the layer was put at the interface by hand. The potentials have no explicit long-range electrostatics. PET-MAD's energies favour large dipoles more than r²SCAN's do, so it probably exaggerates differences between layers. The slab's free faces can set its gap. The melt's height is fixed by an assumed volume for each oxide, which the added thickness mostly repeats.", "note": "This is one small glass. Its step scatters from glass to glass by 0.6 to 1.2 V, depending on the layer, so only the mean of many is a prediction. A state's shares are as the DFT code divides it among the atoms, and another division would give other shares.", "zero_of_the_shifts": "The blank only adds HfO₂ to HfO₂, which should shift nothing, yet its vacuum step lies 0.26 ± 0.05 V from that of the stack with no layer, for an unknown cause. So the zero of these shifts is unsure by about that much, and those from the blank were mostly more negative than the measured ones.", "threshold_shift_of_all_cells_V": {"mean": -0.976, "standard_error": 0.083, "cells": 127, "mean_from_the_stack_with_no_layer": -0.716}, "r2SCAN": {"vacuum_step_hafnia_less_silica_eV": -1.667, "slab_gap_eV": 3.502, "highest_filled_state_shares": {"O": 0.9, "Si": 0.02, "Hf": 0.0, "La": 0.06, "Sr": 0.01}, "lowest_empty_state_shares": {"O": 0.4, "Si": 0.0, "Hf": 0.6, "La": 0.0, "Sr": 0.0}, "threshold_shift_V": 0.751, "largest_force_left_eV_per_angstrom": 0.077, "dopants": {"La": {"effective_coordination_number": 4.87, "oxygen_bond_angstrom": 2.395, "share_of_its_oxygens_on_Si": 0.5, "share_of_its_oxygens_on_Hf": 0.56}, "Sr": {"effective_coordination_number": 5.65, "oxygen_bond_angstrom": 2.502, "share_of_its_oxygens_on_Si": 0.64, "share_of_its_oxygens_on_Hf": 0.41}}, "Si_O_Si_bridges": 41, "oxygens_on_one_Si": 14, "O_O_bonds": 0}, "structure_from_the_learned_potentials": {"cell_angstrom": [10.5, 10.5, 30.0], "elements": "O O O O O O O O O O Si O O Si O Si O Si Si Si O O Si O Si Si O O O O O O O O O Si Si Si Si O O O O Si Si Si Si O O O O O O Si O Si Si Si O Si Si O O O Si O O O O O O O O O Hf O O Hf O O O O Hf Hf O Hf Hf O O O O O O O Hf Hf Hf O O O Hf O O O O Hf O O O O O Hf Hf O O O O Hf O O O Hf Hf O O Hf Hf O O O Hf O Hf O O Hf Hf O Hf O Hf O O O O O O La O O O Sr Sr O Sr O O O La La Sr La", "tags": "111111010110011001101100110001111110100000001100101011010100010101000000212212122222111121121111122112211112221212222211212122112222211111212211111111111111111111", "positions_angstrom": [[3.207, 4.703, 16.134], [2.515, 7.032, 13.001], [9.86, 10.231, 11.249], [1.556, 0.43, 9.993], [9.761, 4.85, 11.414], [4.252, 2.287, 16.238], [4.453, 9.65, 7.085], [10.343, 0.576, 13.766], [8.537, 1.467, 6.637], [8.447, 7.046, 11.046], [4.037, 7.295, 12.637], [7.376, 3.233, 5.324], [0.946, 4.693, 7.326], [3.755, 2.483, 12.96], [5.829, 0.23, 10.998], [6.876, 3.673, 9.247], [5.668, 2.308, 6.849], [5.926, 9.259, 11.64], [1.64, 1.957, 10.569], [7.638, 4.477, 6.365], [7.465, 4.732, 10.296], [6.972, 2.128, 9.728], [7.037, 1.801, 6.109], [3.736, 7.984, 9.144], [4.231, 0.833, 15.456], [0.039, 10.311, 9.8], [4.227, 7.091, 6.738], [0.634, 2.072, 6.917], [2.06, 8.692, 7.219], [9.26, 7.552, 13.617], [5.108, 3.238, 12.753], [4.448, 6.49, 11.239], [8.342, 1.554, 12.459], [0.368, 2.136, 11.59], [0.97, 4.984, 14.963], [10.15, 5.696, 7.349], [8.062, 7.458, 12.57], [1.544, 3.213, 7.655], [5.978, 0.838, 9.496], [6.539, 0.26, 5.732], [0.088, 8.867, 9.051], [5.784, 6.479, 8.714], [7.687, 3.846, 7.863], [4.573, 2.698, 7.975], [6.228, 6.35, 14.633], [4.979, 7.241, 9.88], [0.469, 8.68, 7.469], [9.09, 5.178, 6.224], [6.075, 8.305, 10.356], [5.279, 3.87, 8.889], [4.551, 8.835, 12.408], [10.352, 9.984, 6.693], [2.933, 2.293, 11.501], [9.821, 1.023, 12.299], [9.738, 0.863, 8.824], [2.082, 3.829, 15.336], [5.798, 6.813, 7.107], [8.893, 5.618, 10.356], [4.536, 1.378, 8.931], [9.944, 0.983, 7.223], [3.575, 8.362, 7.555], [7.201, 8.88, 12.589], [6.461, 5.6, 6.278], [3.029, 10.487, 16.129], [6.073, 9.755, 6.948], [3.921, 1.107, 13.855], [9.519, 5.755, 8.842], [6.605, 8.215, 6.796], [3.15, 3.108, 7.314], [6.627, 10.364, 8.364], [1.504, 2.949, 9.243], [10.481, 7.232, 6.952], [4.675, 1.385, 22.859], [0.641, 8.414, 15.631], [1.172, 8.106, 24.248], [1.17, 9.36, 22.665], [7.923, 10.356, 18.887], [6.421, 5.522, 23.148], [4.432, 4.97, 18.654], [1.175, 6.634, 22.861], [6.421, 4.147, 24.618], [8.169, 9.362, 22.666], [9.922, 5.523, 23.148], [4.674, 2.854, 24.25], [3.262, 8.141, 20.281], [1.396, 3.925, 20.527], [9.836, 0.99, 19.054], [9.948, 5.037, 20.949], [8.172, 6.637, 22.858], [8.544, 4.751, 18.754], [6.145, 2.864, 20.633], [1.175, 4.109, 22.669], [2.967, 5.441, 20.995], [6.43, 0.118, 21.087], [2.866, 6.562, 19.079], [1.342, 9.282, 20.43], [9.255, 7.793, 15.619], [2.924, 1.707, 24.676], [2.922, 4.148, 24.627], [1.022, 10.309, 18.737], [8.007, 4.098, 20.533], [9.917, 1.708, 24.676], [2.924, 6.958, 24.676], [8.445, 2.2, 19.951], [1.381, 2.661, 16.185], [4.688, 4.232, 20.549], [8.858, 7.569, 19.908], [6.422, 9.398, 24.624], [8.173, 1.39, 22.85], [4.672, 6.637, 22.857], [2.876, 0.058, 20.973], [9.92, 0.272, 23.149], [5.04, 4.019, 16.883], [6.421, 6.956, 24.675], [9.922, 6.958, 24.674], [4.678, 9.361, 22.663], [4.669, 4.11, 22.667], [2.922, 0.272, 23.148], [1.031, 7.558, 19.407], [0.613, 2.426, 19.564], [1.171, 1.385, 22.865], [4.691, 9.53, 20.514], [4.674, 8.106, 24.248], [9.911, 10.198, 20.872], [2.922, 9.399, 24.617], [8.172, 2.856, 24.245], [6.587, 1.467, 19.302], [7.08, 6.249, 13.213], [8.172, 4.114, 22.663], [6.427, 1.705, 24.673], [8.171, 8.107, 24.249], [9.921, 4.15, 24.62], [6.424, 0.27, 23.148], [3.545, 7.388, 17.45], [3.158, 2.948, 20.297], [9.951, 6.218, 19.023], [7.943, 9.134, 20.529], [4.967, 0.222, 18.865], [1.172, 2.858, 24.253], [9.665, 6.432, 17.029], [2.923, 5.52, 23.153], [9.917, 9.399, 24.621], [6.179, 8.382, 19.751], [6.442, 5.346, 21.029], [7.005, 7.361, 15.617], [1.316, 5.11, 18.872], [2.628, 3.362, 13.843], [9.555, 3.808, 16.519], [5.662, 0.082, 15.689], [8.34, 3.222, 14.956], [6.297, 2.809, 17.878], [7.852, 0.877, 14.764], [2.809, 1.467, 18.398], [4.758, 6.869, 14.089], [1.271, 4.958, 12.451], [8.479, 9.444, 16.25], [6.011, 4.98, 15.448], [9.594, 1.457, 17.164], [0.721, 0.262, 15.814], [6.301, 9.006, 17.267], [7.424, 3.705, 12.725], [2.435, 7.028, 15.493]]}, "structure_after_r2SCAN": {"cell_angstrom": [10.5, 10.5, 30.0], "elements": "O O O O O O O O O O Si O O Si O Si O Si Si Si O O Si O Si Si O O O O O O O O O Si Si Si Si O O O O Si Si Si Si O O O O O O Si O Si Si Si O Si Si O O O Si O O O O O O O O O Hf O O Hf O O O O Hf Hf O Hf Hf O O O O O O O Hf Hf Hf O O O Hf O O O O Hf O O O O O Hf Hf O O O O Hf O O O Hf Hf O O Hf Hf O O O Hf O Hf O O Hf Hf O Hf O Hf O O O O O O La O O O Sr Sr O Sr O O O La La Sr La", "tags": "111111010110011001101100110001111110100000001100101011010100010101000000212212122222111121121111122112211112221212222211212122112222211111212211111111111111111111", "positions_angstrom": [[3.57, 4.839, 15.91], [2.599, 7.122, 12.999], [9.858, 10.236, 11.23], [1.566, 0.413, 9.961], [9.732, 4.896, 11.43], [4.575, 2.37, 15.972], [4.453, 9.65, 7.085], [10.436, 0.607, 13.694], [8.537, 1.467, 6.637], [8.534, 7.144, 10.881], [4.125, 7.333, 12.61], [7.376, 3.233, 5.324], [0.946, 4.693, 7.326], [3.895, 2.514, 12.752], [5.833, 0.26, 10.994], [6.876, 3.673, 9.247], [5.668, 2.308, 6.849], [5.99, 9.299, 11.617], [1.662, 1.938, 10.529], [7.638, 4.477, 6.365], [7.468, 4.76, 10.27], [6.986, 2.125, 9.7], [7.037, 1.801, 6.109], [3.736, 7.984, 9.144], [4.493, 0.902, 15.216], [0.043, 10.309, 9.788], [4.227, 7.091, 6.738], [0.634, 2.072, 6.917], [2.06, 8.692, 7.219], [9.404, 7.61, 13.433], [5.297, 3.144, 12.5], [4.479, 6.508, 11.224], [8.378, 1.57, 12.478], [0.398, 2.138, 11.545], [1.271, 5.093, 14.831], [10.15, 5.696, 7.349], [8.185, 7.556, 12.404], [1.544, 3.213, 7.655], [5.978, 0.838, 9.496], [6.539, 0.26, 5.732], [0.088, 8.867, 9.051], [5.784, 6.479, 8.714], [7.687, 3.846, 7.863], [4.573, 2.698, 7.975], [6.409, 6.363, 14.407], [4.999, 7.265, 9.867], [0.469, 8.68, 7.469], [9.09, 5.178, 6.224], [6.087, 8.339, 10.329], [5.279, 3.87, 8.889], [4.631, 8.871, 12.409], [10.352, 9.984, 6.693], [2.991, 2.284, 11.378], [9.844, 1.039, 12.256], [9.738, 0.863, 8.824], [2.434, 3.967, 15.136], [5.798, 6.813, 7.107], [8.89, 5.645, 10.331], [4.536, 1.378, 8.931], [9.944, 0.983, 7.223], [3.575, 8.362, 7.555], [7.313, 8.951, 12.491], [6.461, 5.6, 6.278], [3.414, 10.521, 16.041], [6.073, 9.755, 6.948], [3.902, 1.157, 13.699], [9.519, 5.755, 8.842], [6.605, 8.215, 6.796], [3.15, 3.108, 7.314], [6.627, 10.364, 8.364], [1.504, 2.949, 9.243], [10.481, 7.232, 6.952], [5.088, 1.603, 22.524], [0.796, 8.638, 15.375], [1.585, 8.324, 23.914], [1.583, 9.578, 22.331], [8.378, 10.571, 18.627], [6.834, 5.74, 22.814], [4.9, 5.112, 18.322], [1.588, 6.853, 22.526], [6.834, 4.365, 24.284], [8.582, 9.58, 22.331], [10.335, 5.741, 22.814], [5.087, 3.072, 23.916], [3.677, 8.352, 19.992], [1.797, 4.141, 20.188], [10.236, 1.181, 18.767], [10.372, 5.25, 20.617], [8.585, 6.856, 22.524], [8.891, 5.065, 18.471], [6.544, 3.081, 20.182], [1.588, 4.327, 22.334], [3.39, 5.669, 20.665], [6.83, 0.348, 20.758], [3.315, 6.778, 18.803], [1.743, 9.488, 20.101], [9.422, 7.95, 15.417], [3.337, 1.925, 24.341], [3.335, 4.366, 24.292], [1.415, 10.512, 18.427], [8.399, 4.317, 20.201], [10.33, 1.926, 24.341], [3.337, 7.176, 24.342], [8.855, 2.456, 19.578], [1.791, 2.79, 16.016], [5.099, 4.431, 20.223], [9.417, 7.835, 19.702], [6.834, 9.616, 24.289], [8.586, 1.608, 22.515], [5.085, 6.855, 22.522], [3.271, 0.272, 20.631], [10.333, 0.49, 22.815], [5.404, 4.08, 16.568], [6.834, 7.174, 24.341], [10.335, 7.176, 24.34], [5.091, 9.579, 22.329], [5.082, 4.328, 22.333], [3.335, 0.49, 22.814], [1.507, 7.797, 18.98], [0.997, 2.677, 19.202], [1.584, 1.603, 22.531], [5.102, 9.757, 20.204], [5.087, 8.324, 23.914], [10.348, 10.458, 20.588], [3.335, 9.617, 24.283], [8.585, 3.074, 23.91], [7.026, 1.629, 18.913], [7.186, 6.34, 12.968], [8.585, 4.332, 22.328], [6.84, 1.923, 24.338], [8.584, 8.325, 23.915], [10.334, 4.368, 24.285], [6.837, 0.488, 22.813], [4.063, 7.584, 17.172], [3.551, 3.166, 20.007], [10.39, 6.454, 18.741], [8.338, 9.337, 20.201], [5.361, 0.418, 18.544], [1.585, 3.076, 23.918], [10.109, 6.623, 16.758], [3.336, 5.738, 22.818], [10.33, 9.617, 24.286], [6.579, 8.572, 19.468], [6.834, 5.557, 20.714], [7.199, 7.291, 15.451], [1.751, 5.342, 18.545], [2.878, 3.538, 13.612], [9.959, 3.987, 16.365], [5.927, 0.166, 15.292], [8.799, 3.475, 14.774], [6.8, 2.854, 17.38], [8.155, 1.129, 14.896], [3.191, 1.654, 18.134], [4.896, 6.882, 14.018], [1.322, 5.069, 12.327], [8.497, 9.468, 16.113], [6.302, 4.886, 15.026], [9.951, 1.557, 16.863], [1.135, 0.426, 15.558], [6.273, 9.006, 16.906], [7.586, 3.762, 12.672], [2.508, 7.143, 15.395]]}, "run_times": ["melt and quench of 2 cells with the learned potential PET-MAD, 64 runs (162 atoms): 2,197 to 5,242 s each on 4 vCPUs (AMD EPYC, Intel Xeon).", "r²SCAN relaxation, 128 runs (162 atoms): 117 to 1,333 s each on 16 vCPUs (AMD EPYC, Intel Xeon).", "HSE06 single point, 4 runs (162 atoms): 443 to 691 s each on 16 vCPUs (AMD EPYC)."]}